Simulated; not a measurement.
{"film": "Mo", "face": "Mo(110)", "precursor": "MoH2(EtCp)2", "co_reactants": ["N2H4"], "abbreviations": {"EtCpH": "1-ethylcyclopentadiene, C7H10", "EtCp": "ethylcyclopentadienyl, C7H9"}, "about": "A calculated cycle of thermal atomic layer deposition (ALD), in growth on one face of the film itself, so it says nothing of nucleation on another material. Its values are calculated, and use a measurement only where they say so. The precursor and the process may never have been tried, and volatility wasn't calculated. * marks an adsorbed species, (g) a gas and (s) a solid. Formulas show which atoms are joined, and no multiple bonds.", "caveat": "In rev-vdW-DF2's tests of this slab with Cl, CO and an adatom, a finer k-mesh than the energies' moved an energy of adsorption by up to 0.03 eV (1.5%), a wider cell (where the site was the same) by 0.02 eV (0.8%), and more held layers by 0.02 eV (0.9%), where the percentages are of those energies' mean size. ", "series": ["Thermal ALD on Mo(110) with N2H4, in which the metal's precursor changes", "Thermal ALD on Mo(110) from MoH2(EtCp)2, in which the co-reactant changes", "Thermal ALD from MoH2(EtCp)2 and N2H4, in which the film or its face changes"], "conditions": "MoH2(EtCp)2 at 10 Pa for 2 s, then N2H4 at 100 Pa for 10 s, each followed by 5 s in vacuum.", "method": {"slab": "The slab was cut from the crystal at rev-vdW-DF2's lattice (a = 3.149 Å), and is 6.7 Å thick, with its lowest 50% of atoms held.", "dft": "Plane-wave PAW DFT in our DFT code. Each adsorbed fragment and each step was calculated alone on a slab about 11 to 14 Å wide. Learned potentials proposed poses and paths, and rev-vdW-DF2 gave the structures and the adsorbates' harmonic vibrations. r²SCAN+rVV10, optB88-vdW and RPBE are single points on those. optB88-vdW is close kin to rev-vdW-DF2, so their agreement shows little. RPBE has no dispersion, and can leave a molecule unbound on those structures, which acts as a false barrier to its landing, so its kinetics means little for bulky precursors.", "network": "The steps were listed by rule: the loss of each ligand, the scissions of small fragments, chosen transfers of H and of ligands, and the ways to volatile products. A step outside that list may be faster. A metal complex or silane that any of our cycles doses is taken only in the pose in which it lands, even where a step makes it on the face. Some have a form that is lower by 0.2 to about 2 eV, so such a step can be far too slow. A larger ligand breaks down only by the one or two routes that a rough search with the learned potential PET-MAD found easiest, and takes H in one order. That choice matters: for one Ru precursor, adding other cycles' carbon fragments cut the growth 7 to 600 times, and the precursor's own deposition thousands of times.", "rates": "Harmonic transition-state theory, on the adsorbates' own modes less a saddle's lowest, with those under 50 cm⁻¹ raised to that, and ideal gases with their full entropy. There's no tunnelling, and equivalent paths count once. Diffusion and a molecule's landing in its adsorbed state are assumed to have no barrier. An atom joins or leaves a solid, with no barrier, as a bare adatom. On a flat face a lone one usually lies well above the solid, so the last ligand may leave more easily at a real step or island. A metal atom can also do so with one of the face's O, as at a kink, and in a further run with one halogen. Either can give etching, which may or may not be real. Where DFT's layers of a compound film's own elements, or of Al or Zn, gather into islands, atoms also pass straight between those and the solids, which can speed etching as well as growth, though a step's values are a lone adatom's. Other atoms first have to leave theirs.", "simulation": "Our own mean-field rate equations, with 15 sites a nm² and nothing fitted to measurements, ran from the clean face for up to 100 cycles. Residues can go on building up for thousands, so even a growth that isn't marked as still changing may later fall, or stop. By-products never return, one with a metal, Si or B but no C or H leaves no faster than its vapour pressure in that functional allows (where it isn't also a reactant, and the calculated solids and 100 Pa of O2 can make it up; RPBE's is often many powers of ten above the others', and can give false etching), and the face keeps its structure. In a cycle, residues stay on top and block the face, and a solid that their chemical potentials favour is only noted. The precursor was also run by itself, on the steps that all its cycles on this face share, and once more with its metal's carbides, nitrides, oxides and phosphides free to grow and one atomic layer of the film within reach. Any carbon of its own can also become graphite, with no barrier, in a third such run, and in no other. In those three its own O, and its N except on a nitride, are crowded as its other fragments are. No other solid has a surface of its own, so the model can miss the growth of an oxide that ends a real window. The cycles ended sooner only where they repeated exactly, or were very slow to integrate. Any others are marked as still changing if their deposit varied by over 5% plus 0.005 atoms a nm² in the last 30, unless they swing. A swing's mean can depend on the time steps. Bare foreign adatoms that are under 1e-20 a site name no solid, unless the face also holds islands of them, or bare carbon chains.", "crowding": "A fragment's binding weakens as in DFT's layers of it, or of one with the same two or more atoms other than H, and steeply beyond the densest, which a small cell can make too sharp for a large ligand. Any other, and NH3, is raised by the layer's spreading pressure times its van der Waals footprint, and if it's volatile by at most its binding. Any attraction in DFT's layers is left out, unless single atoms gather into islands. A gas with a calculated vapour pressure counts as volatile above 1e-4 Pa, a sharp switch that can itself start or stop the growth. Only this cycle's own layers lend their curves, so another cycle on this face may crowd the same fragment differently. A molecule that may lie on top of the layer takes almost no room, so one that evaporates slowly can pile up past a layer. A metal complex's saddle is raised as its reactants are, and any other by the mean of its two sides. There are no hydrogen bonds between unlike species, so NH3 and H2O are hindered too much. In 5678 of our rev-vdW-DF2 calculations of a fragment or a saddle in a layer of another, made after this rule was chosen, the mean rise was 0.52 eV, and 0.80 eV by this rule, whose mean error was 0.50 eV (77% of the rises' mean size). 40% of those layers were of O, CO, Cl or F, and 75% on pure metals. A full layer can jam, since a step's products need their whole size in it, which can give a false lack of growth. Growth can be very sensitive to those sizes: making one residue 7% smaller cut one cycle's a hundredfold, and giving fragments that differ only in H their own sizes, in place of one, moved some onsets by over 200 K, in several functionals alike. The model also assumes that H crowds only H, that bare metal atoms crowd only each other, that a co-reactant's own O, N, halogen, Si, B, Al or Zn species crowd only each other (but for O beside a halide or oxide precursor), and that all the rest crowd each other. In DFT's layers those groups do crowd each other. The assumption stands in for a real layer's defects and for reactions on top of it, so the groups' amounts can add up to more than a real face holds. One further run has a single group. Where a layer was calculated in two cells, and its lone fragment binds more strongly in the wider one than in the narrower, that gain counts as part of the crowding here, also for the fragments that take its curve, and so isn't in the printed steps."}, "checks_against_measurements": ["This model missed our pass mark against published processes (70% of each outcome right, and temperatures within 50 K, better than guessing their median and 75% in order). So did an earlier version, whose cases guided its changes. It ran at its own doses, on flat faces, and is fitted to no case, but wasn't built blind to any. Growth counted, self-limited or not, at any temperature that the paper tried, unless one foreign solid stayed favoured. The figures are rev-vdW-DF2's. Its new cases are too few for a pass. Of 6 processes that grew the metal, it grew it in 3, but all of those are just old cases with one more dose. In 6 that grew an oxide or a nitride, it grew no metal, but nothing else either. For 7 precursors, its temperatures of decomposition were a mean 219 K from the published ones (42% of the absolute temperature; +162 K with its sign), or 120 K (23%; +40 K) if their carbon can become graphite, against 85 K for guessing their median. Many of the published ones are only upper bounds, and one is disputed. On the old cases, which are no test of the changes, it grew the metal in 19 of the 24 that did (RPBE in 4, and rev-vdW-DF2 in 2 if every adsorbate crowds every other), and wrongly in 3 of the 11 that didn't. It was off by 78 K (16%; +58 K) in 18 lowest reported temperatures of growth, against 47 K for guessing, and by 267 K (50%; +255 K) in 8 of decomposition, or 126 K (24%; +37 K) with graphite, against 86 K. Temperatures outside 50 to 650 °C count as those ends, and without graphite 9 of the 15 precursors didn't decompose below 650 °C. Most of the processes that grew the metal burn the ligands of Ru, Rh or Ir, and none confirms the model's growth from a chloride, or of a silicide or an aluminide.", "Against the tabulated enthalpies of 26 whole reactions of 12 precursors (halides, carbonyls and RuO₄), for each molecule of precursor, the mean absolute error was 1.57 eV (47% of the mean size) in rev-vdW-DF2, 1.59 (47%) in r²SCAN+rVV10, 1.94 (57%) in optB88-vdW and 1.76 (52%) in RPBE. Every one was too far uphill in every method, so the methods' spread doesn't show this error. VASP repeated three of them in all but RPBE, and was a further 0.05 to 0.36 eV uphill (2% to 13% of the error). In rev-vdW-DF2, 93 differences between them of over 0.3 eV (5.1 on average) were 15% off, and 95% had the right sign. So rev-vdW-DF2 missed our pass mark (0.5 eV and 15%). For 3 that burn two precursors' ligands, the mean absolute error was 5.53 eV (8.9% of the mean size) in rev-vdW-DF2, 4.46 (7.1%) in r²SCAN+rVV10, 5.67 (9.1%) in optB88-vdW and 4.88 (7.8%) in RPBE. So rev-vdW-DF2 missed our pass mark (the same).", "Against 15 barriers of small molecules on Ru, Rh, Ir and NiAl, derived from measurements (three are those of functionals that match molecular beams, one of them RPBE), the mean absolute error was 0.41 eV (46% of the mean size) in rev-vdW-DF2, 0.50 (55%) in r²SCAN+rVV10, 0.35 (39%) in optB88-vdW and 0.16 (18%) in RPBE. On average rev-vdW-DF2 put the 7 from the gas 0.56 eV (77%) too low, the 5 splittings on the surface 0.29 eV (31%) too low and the 3 recombinations 0.28 eV (22%) too high. In rev-vdW-DF2, 29 differences between them of over 0.2 eV (0.87 on average) were 58% off, and 86% had the right sign. So rev-vdW-DF2 missed our pass mark (0.2 eV and 25%, with differences under 50% off and 85% right in sign). RPBE met it. Trends between faces are barely tested. No measured case had a halogen, a precursor or a large ligand, or was on Mo or a silicide.", "Against 9 binding energies of H, O and small molecules on Ru, Rh and Ir, derived from measurements, the mean absolute error was 0.33 eV (29% of the mean size) in rev-vdW-DF2, 0.49 (43%) in r²SCAN+rVV10, 0.33 (29%) in optB88-vdW and 0.29 (25%) in RPBE. In rev-vdW-DF2, all of them were too strong. RPBE's error is mostly that of NH₃ and two alkanes, which it binds too weakly or not at all. In rev-vdW-DF2, 7 differences between them of over 0.2 eV (0.61 on average) were 25% off, and 100% had the right sign. So rev-vdW-DF2 missed our pass mark (0.2 eV and 25%, with differences under 50% off and 85% right in sign). Trends between faces are barely tested. No measured case had a halogen, a precursor or a large ligand, or was on Mo or a compound."], "this_network": {"fragments": 73, "steps": {"with a saddle": 101, "with no saddle on their lowest proposed path": 1, "with an estimated top": 5, "dropped, since a fragment of theirs falls apart by itself": 1}, "layers": 12}, "how_steps_are_given": "Each functional's list is the reaction energy and the barrier (electronic, in eV), and log10 of the rate constant per second at 200, 300 and 400 °C. All are for the bare face, and count from reactants that lie apart, so crowding changes them. A rate is the constant times each reactant's coverage, and a landing's is for one site at its dose's pressure. The bonds and the prefactor are rev-vdW-DF2's, and the prefactor goes with the electronic barrier at 300 °C. The lists of fastest steps rank only scissions, chosen transfers and desorption, and not additions or most other reverse steps, which may be faster.", "cycle": {"simulation": "rev-vdW-DF2's at 425 °C", "outcome": "self-limited growth, with solid C favoured", "its last cycle's balance for each Mo atom, to two figures, without traces but with side reactions, which an endless supply of gas can make huge": "MoH2(EtCp)2(g) + 57 N2H4(g) → Mo(s) + 14 HCN(g) + 120 H2(g) + 50 N2(g)", "route": "One closed route along that cycle's net flows, for one unit of Mo. Others run beside it, so its net reaction needn't be the balance.", "net": {"reaction": "MoH2(EtCp)2(g) + 7 N2H4(g) → Mo(s) + 14 HCN(g) + 17 H2(g)", "electronic energy, and free energy at 200, 300 and 400 °C with each gas at 1 bar, in eV": {"rev-vdW-DF2": [17.7, -2.25, -5.47, -8.74], "r²SCAN+rVV10": [20.16, 0.21, -3.01, -6.28], "optB88-vdW": [16.23, -3.72, -6.94, -10.21], "RPBE": [14.58, -5.37, -8.59, -11.86]}, "agreement": "The functionals agree on the sign at 300 °C, where they differ by up to 5.58 eV, or 93% of its mean size.", "by_other_methods": {"about": "Enthalpy at 298 K, partly from measurement. The gases and the solid's free atoms are in each method, in Gaussians, with rev-vdW-DF2's vibrations. The atoms condense by their elements' measured enthalpies of sublimation (CRC Handbook, 2000), and a compound forms from its elements in rev-vdW-DF2. It has no spin–orbit coupling, whose lowering of a heavy atom would put deposition further downhill. No rate or simulation uses it. Against the tabulated enthalpies of 12 reductions of gaseous halides and oxides by H₂, the mean absolute error was 0.46 eV (20% of the mean size) in ωB97M-V, 0.55 (23%) in ωB97M(2) and 0.35 (15%) in CCSD(T). So ωB97M-V missed our pass mark (0.5 eV and 15%). On the 26 reactions by which the slabs' methods were checked, the mean absolute error was 0.72 eV (21% of the mean size) in ωB97M-V, 0.85 (25%) in ωB97M(2) and 0.32 (9.4%) in CCSD(T). On the 3 that burn ligands, the mean absolute error was 1.68 eV (2.7% of the mean size) in ωB97M-V, 1.68 (2.7%) in ωB97M(2) and 0.32 (2.1%) in CCSD(T) (on the 1 that gave a value). No scored case had Rh or Ir.", "enthalpy_at_25_°C_eV": {"CCSD(T)": 10.37, "ωB97M-V": 12.34, "ωB97M(2)": 11.53}}}, "doses": [{"dose": "MoH2(EtCp)2", "sum": "MoH2(EtCp)2(g) → Mo(s) + 10 H2(g) + 6 C2* + 2 C*", "steps": [{"step": "MoH2(EtCp)2(g) → MoH2(EtCp)2*", "rev-vdW-DF2": [-4.77, 0.0, 3.7, 3.6, 3.6], "r²SCAN+rVV10": [-5.22, 0.0, 3.7, 3.6, 3.6], "optB88-vdW": [-4.59, 0.0, 3.7, 3.6, 3.6], "RPBE": [-2.17, 0.0, 3.7, 3.6, 3.6]}, {"step": "MoH2(EtCp)2* → MoH2(cyclo[C(CHCH3)CHCHCHCH])(EtCp)* + H*", "rev-vdW-DF2": [-0.75, 0.3, 10.7, 11.0, 11.3], "r²SCAN+rVV10": [-0.9, 0.3, 10.7, 11.1, 11.3], "optB88-vdW": [-0.67, 0.35, 10.2, 10.6, 11.0], "RPBE": [-0.26, 0.48, 8.8, 9.5, 10.0], "bonds_at_the_saddle": "C–H 1.46 Å", "log10_prefactor": 13.7}, {"step": "MoH2(cyclo[C(CHCH3)CHCHCHCH])(EtCp)* → MoH2(EtCp)* + cyclo[C(CHCH3)CHCHCHCH]*", "rev-vdW-DF2": [-0.28, 0.23, 10.4, 10.9, 11.2], "r²SCAN+rVV10": [-0.33, 0.25, 10.2, 10.7, 11.1], "optB88-vdW": [-0.36, 0.18, 11.0, 11.4, 11.6], "RPBE": [-0.69, 0.1, 11.8, 12.0, 12.2], "bonds_at_the_saddle": "Mo–C 2.99 Å", "log10_prefactor": 12.9}, {"step": "MoH2(EtCp)* → MoH(EtCp)* + H*", "rev-vdW-DF2": [-0.13, 0.28, 10.5, 11.0, 11.3], "r²SCAN+rVV10": [-0.13, 0.33, 10.0, 10.6, 11.0], "optB88-vdW": [0.04, 0.27, 10.6, 11.1, 11.4], "RPBE": [0.63, 0.63, 6.9, 7.9, 8.6], "bonds_at_the_saddle": "Mo–H 2.56 Å", "log10_prefactor": 13.5}, {"step": "MoH(EtCp)* → MoH* + (EtCp)*", "rev-vdW-DF2": [0.21, 0.47, 7.6, 8.6, 9.3], "r²SCAN+rVV10": [0.23, 0.49, 7.4, 8.4, 9.1], "optB88-vdW": [0.16, 0.42, 8.1, 9.0, 9.6], "RPBE": [-0.11, 0.26, 9.9, 10.5, 10.9], "bonds_at_the_saddle": "Mo–C 3.32 Å", "log10_prefactor": 12.7}, {"step": "(EtCp)* → cyclo[C(CHCH3)CHCHCHCH]* + H*", "rev-vdW-DF2": [-0.65, 0.12, 12.7, 12.7, 12.7], "r²SCAN+rVV10": [-0.78, 0.1, 12.9, 12.9, 12.9], "optB88-vdW": [-0.57, 0.17, 12.2, 12.3, 12.4], "RPBE": [-0.25, 0.35, 10.3, 10.8, 11.1], "bonds_at_the_saddle": "C–H 1.47 Å", "log10_prefactor": 13.8}, {"step": "cyclo[C(CHCH3)CHCHCHCH]* → cyclo[C(CHCH2)CHCHCHCH]* + H*", "times": "2", "rev-vdW-DF2": [-0.79, 0.33, 10.6, 11.0, 11.3], "r²SCAN+rVV10": [-0.88, 0.3, 10.9, 11.2, 11.5], "optB88-vdW": [-0.74, 0.41, 9.8, 10.3, 10.7], "RPBE": [-0.67, 0.39, 10.0, 10.5, 10.9], "bonds_at_the_saddle": "C–H 1.51 Å", "log10_prefactor": 13.9}, {"step": "cyclo[C(CHCH2)CHCHCHCH]* → cyclo[C(CHCH)CHCHCHCH]* + H*", "times": "2", "rev-vdW-DF2": [-0.38, 0.72, 6.7, 7.8, 8.6], "r²SCAN+rVV10": [-0.45, 0.72, 6.7, 7.8, 8.6], "optB88-vdW": [-0.33, 0.79, 5.9, 7.1, 8.0], "RPBE": [-0.32, 0.76, 6.2, 7.4, 8.2], "bonds_at_the_saddle": "C–H 1.45 Å", "log10_prefactor": 14.1}, {"step": "cyclo[C(CHCH)CHCHCHCH]* → cyclo[C(CHC)CHCHCHCH]* + H*", "times": "2", "rev-vdW-DF2": [-0.25, 0.64, 7.3, 8.4, 9.1], "r²SCAN+rVV10": [-0.31, 0.71, 6.6, 7.8, 8.6], "optB88-vdW": [-0.25, 0.63, 7.5, 8.5, 9.2], "RPBE": [-0.24, 0.62, 7.5, 8.6, 9.3], "bonds_at_the_saddle": "C–H 1.72 Å", "log10_prefactor": 14.0}, {"step": "cyclo[C(CHC)CHCHCHCH]* → cyclo[C(CC)CHCHCHCH]* + H*", "times": "2", "rev-vdW-DF2": [-0.19, 0.79, 6.1, 7.4, 8.3], "r²SCAN+rVV10": [-0.27, 0.79, 6.1, 7.3, 8.2], "optB88-vdW": [-0.15, 0.85, 5.4, 6.8, 7.8], "RPBE": [-0.15, 0.84, 5.6, 6.9, 7.9], "bonds_at_the_saddle": "C–H 1.52 Å", "log10_prefactor": 14.3}, {"step": "cyclo[C(CC)CHCHCHCH]* → CHCHCHCHCCC*", "times": "2", "rev-vdW-DF2": [-0.13, 0.93, 4.0, 5.6, 6.8], "r²SCAN+rVV10": [-0.21, 0.94, 3.9, 5.6, 6.7], "optB88-vdW": [-0.09, 0.98, 3.5, 5.3, 6.5], "RPBE": [-0.11, 0.97, 3.6, 5.3, 6.5], "bonds_at_the_saddle": "C–C 2.00 Å", "log10_prefactor": 13.8}, {"step": "CHCHCHCHCCC* → CCHCHCHCCC* + H*", "times": "2", "rev-vdW-DF2": [-0.43, 0.42, 9.8, 10.4, 10.9], "r²SCAN+rVV10": [-0.51, 0.44, 9.7, 10.3, 10.8], "optB88-vdW": [-0.43, 0.45, 9.5, 10.2, 10.7], "RPBE": [-0.44, 0.44, 9.6, 10.3, 10.8], "bonds_at_the_saddle": "C–H 1.55 Å", "log10_prefactor": 14.1}, {"step": "CCHCHCHCCC* → CCCHCHCCC* + H*", "times": "2", "rev-vdW-DF2": [-0.52, 0.51, 8.5, 9.3, 9.8], "r²SCAN+rVV10": [-0.63, 0.48, 8.8, 9.5, 10.0], "optB88-vdW": [-0.48, 0.57, 7.9, 8.8, 9.4], "RPBE": [-0.45, 0.61, 7.4, 8.4, 9.1], "bonds_at_the_saddle": "C–H 1.51 Å", "log10_prefactor": 13.8}, {"step": "CCCHCHCCC* → CCHCHCC* + C2*", "times": "2", "rev-vdW-DF2": [-0.55, 1.05, 2.3, 4.2, 5.5], "r²SCAN+rVV10": [-0.58, 1.12, 1.5, 3.5, 5.0], "optB88-vdW": [-0.6, 1.03, 2.5, 4.3, 5.7], "RPBE": [-0.58, 1.09, 1.8, 3.8, 5.2], "bonds_at_the_saddle": "C–C 2.22 Å", "log10_prefactor": 13.4}, {"step": "CCHCHCC* → CHCC* + CHC*", "times": "2", "rev-vdW-DF2": [-0.28, 1.07, 2.7, 4.6, 5.9], "r²SCAN+rVV10": [-0.41, 1.03, 3.1, 4.9, 6.1], "optB88-vdW": [-0.2, 1.16, 1.7, 3.7, 5.1], "RPBE": [-0.21, 1.17, 1.6, 3.6, 5.1], "bonds_at_the_saddle": "C–C 1.90 Å", "log10_prefactor": 13.9}, {"step": "CHCC* → C2* + CH*", "times": "2", "rev-vdW-DF2": [-0.85, 0.48, 8.3, 9.1, 9.8], "r²SCAN+rVV10": [-0.97, 0.49, 8.2, 9.1, 9.7], "optB88-vdW": [-0.89, 0.47, 8.4, 9.2, 9.8], "RPBE": [-0.89, 0.48, 8.3, 9.2, 9.8], "bonds_at_the_saddle": "C–C 1.95 Å", "log10_prefactor": 13.4}, {"step": "CHC* → C2* + H*", "times": "2", "rev-vdW-DF2": [-0.15, 1.0, 3.8, 5.5, 6.6], "r²SCAN+rVV10": [-0.21, 1.02, 3.6, 5.3, 6.5], "optB88-vdW": [-0.14, 1.05, 3.3, 5.1, 6.3], "RPBE": [-0.1, 1.05, 3.3, 5.0, 6.3], "bonds_at_the_saddle": "C–H 1.39 Å", "log10_prefactor": 14.3}, {"step": "MoH* → Mo* + H*", "rev-vdW-DF2": [-0.17, 0.13, 11.9, 12.1, 12.3], "r²SCAN+rVV10": [-0.17, 0.17, 11.5, 11.8, 12.0], "optB88-vdW": [-0.18, 0.12, 12.0, 12.2, 12.4], "RPBE": [-0.16, 0.15, 11.7, 12.0, 12.2], "bonds_at_the_saddle": "Mo–H 2.65 Å", "log10_prefactor": 13.3}, {"step": "CH* → C* + H*", "times": "2", "rev-vdW-DF2": [-0.01, 1.11, 2.3, 4.2, 5.5], "r²SCAN+rVV10": [-0.03, 1.18, 1.5, 3.5, 4.9], "optB88-vdW": [0.04, 1.17, 1.6, 3.6, 5.0], "RPBE": [0.16, 1.24, 0.9, 3.0, 4.5], "bonds_at_the_saddle": "C–H 1.53 Å", "log10_prefactor": 13.9}, {"step": "2 H* → H2*, with no saddle by assumption", "times": "10", "note": "Many starts of H2* fell apart as they relaxed on the learned potential PET-MAD, so the simulation lets it split and rejoin with no saddle, beside any path that has one. DFT didn't test that.", "reaction_energy_eV": {"rev-vdW-DF2": 1.01, "r²SCAN+rVV10": 1.13, "optB88-vdW": 0.99, "RPBE": 0.95}}, {"step": "H2* → H2(g)", "times": "10", "rev-vdW-DF2": [0.4, 0.4, 10.5, 11.1, 11.6], "r²SCAN+rVV10": [0.49, 0.49, 9.5, 10.3, 10.9], "optB88-vdW": [0.35, 0.35, 11.0, 11.6, 11.9], "RPBE": [0.21, 0.21, 12.6, 12.8, 13.0], "log10_prefactor": 14.7}, {"step": "Mo* → Mo(s)", "reaction_energy_eV": {"rev-vdW-DF2": -1.12, "r²SCAN+rVV10": -1.18, "optB88-vdW": -1.03, "RPBE": -0.99}}]}, {"dose": "N2H4", "sum": "7 N2H4(g) + 6 C2* + 2 C* → 14 HCN(g) + 7 H2(g)", "steps": [{"step": "N2H4(g) → N2H4*", "times": "7", "rev-vdW-DF2": [-1.73, 0.0, 5.2, 5.1, 5.1], "r²SCAN+rVV10": [-1.88, 0.0, 5.2, 5.1, 5.1], "optB88-vdW": [-1.71, 0.0, 5.2, 5.1, 5.1], "RPBE": [-0.91, 0.0, 5.2, 5.1, 5.1]}, {"step": "N2H4* → NH2NH* + H*", "times": "7", "rev-vdW-DF2": [-1.25, 0.58, 8.2, 9.0, 9.6], "r²SCAN+rVV10": [-1.34, 0.59, 8.1, 8.9, 9.5], "optB88-vdW": [-1.24, 0.63, 7.7, 8.6, 9.2], "RPBE": [-1.12, 0.69, 7.0, 8.0, 8.7], "bonds_at_the_saddle": "N–H 1.30 Å", "log10_prefactor": 14.1}, {"step": "NH2NH* → NHNH* + H*", "times": "7", "rev-vdW-DF2": [-0.79, 0.97, 5.1, 6.6, 7.6], "r²SCAN+rVV10": [-0.88, 1.0, 4.8, 6.3, 7.4], "optB88-vdW": [-0.76, 1.02, 4.6, 6.1, 7.3], "RPBE": [-0.65, 1.1, 3.8, 5.5, 6.7], "bonds_at_the_saddle": "N–H 1.45 Å", "log10_prefactor": 15.1}, {"step": "NHNH* → 2 NH*", "times": "7", "rev-vdW-DF2": [-2.44, 0.22, 11.5, 11.9, 12.1], "r²SCAN+rVV10": [-2.61, 0.25, 11.3, 11.7, 12.0], "optB88-vdW": [-2.48, 0.2, 11.8, 12.1, 12.3], "RPBE": [-2.42, 0.23, 11.4, 11.8, 12.1], "bonds_at_the_saddle": "N–N 1.80 Å", "log10_prefactor": 13.9}, {"step": "C2* → 2 C*", "times": "6", "rev-vdW-DF2": [0.13, 1.78, -5.2, -2.0, 0.3], "r²SCAN+rVV10": [0.1, 1.82, -5.6, -2.3, 0.1], "optB88-vdW": [0.21, 1.78, -5.1, -1.9, 0.4], "RPBE": [0.35, 1.74, -4.7, -1.5, 0.7], "bonds_at_the_saddle": "C–C 2.06 Å", "log10_prefactor": 13.7}, {"step": "NH* → H* + N*", "times": "14", "rev-vdW-DF2": [-0.2, 1.16, 2.6, 4.5, 5.9], "r²SCAN+rVV10": [-0.25, 1.21, 2.1, 4.1, 5.5], "optB88-vdW": [-0.2, 1.22, 2.0, 4.0, 5.4], "RPBE": [-0.2, 1.19, 2.4, 4.3, 5.7], "bonds_at_the_saddle": "N–H 1.30 Å", "log10_prefactor": 14.8}, {"step": "C* + N* → CN*", "times": "14", "rev-vdW-DF2": [0.51, 1.96, -7.7, -4.1, -1.5], "r²SCAN+rVV10": [0.58, 2.09, -9.1, -5.2, -2.5], "optB88-vdW": [0.52, 1.95, -7.5, -4.0, -1.4], "RPBE": [0.43, 1.84, -6.4, -3.0, -0.6], "bonds_at_the_saddle": "C–N 1.88 Å", "log10_prefactor": 13.2}, {"step": "CN* + H* → HCN*", "times": "14", "rev-vdW-DF2": [0.12, 1.24, 0.5, 2.8, 4.4], "r²SCAN+rVV10": [0.18, 1.32, -0.4, 2.1, 3.8], "optB88-vdW": [0.11, 1.25, 0.4, 2.7, 4.3], "RPBE": [0.08, 1.24, 0.5, 2.8, 4.4], "bonds_at_the_saddle": "C–H 1.65 Å", "log10_prefactor": 13.7}, {"step": "HCN* → HCN(g)", "times": "14", "rev-vdW-DF2": [3.36, 3.36, -18.3, -12.1, -7.8], "r²SCAN+rVV10": [3.65, 3.65, -21.4, -14.7, -10.0], "optB88-vdW": [3.23, 3.23, -16.9, -11.0, -6.8], "RPBE": [2.58, 2.58, -9.9, -5.2, -1.9], "log10_prefactor": 17.4}, {"step": "2 H* → H2*, with no saddle by assumption", "times": "7", "values": "as above"}, {"step": "H2* → H2(g)", "times": "7", "values": "as above"}]}]}, "competing_reactions": {"fastest_steps_of_each_reactant_and_ligand": {"MoH2(EtCp)2*": [{"step": "MoH2(EtCp)2* → MoH(EtCp)2* + H*, with no saddle by assumption", "note": "Many starts of MoH2(EtCp)2* fell apart as they relaxed on the learned potential PET-MAD, so the simulation lets it split and rejoin with no saddle, beside any path that has one. DFT didn't test that.", "reaction_energy_eV": {"rev-vdW-DF2": -0.23, "r²SCAN+rVV10": -0.28, "optB88-vdW": -0.23, "RPBE": 0.01}}, {"step": "MoH2(EtCp)2* → MoH(EtCp)2* + H*", "rev-vdW-DF2": [-0.23, 0.16, 12.0, 12.3, 12.4], "r²SCAN+rVV10": [-0.28, 0.18, 11.8, 12.1, 12.3], "optB88-vdW": [-0.23, 0.16, 12.0, 12.2, 12.4], "RPBE": [0.01, 0.21, 11.4, 11.8, 12.0], "bonds_at_the_saddle": "Mo–H 2.29 Å", "log10_prefactor": 13.6}, {"step": "MoH2(EtCp)2* → MoH2(cyclo[C(CHCH3)CHCHCHCH])(EtCp)* + H*", "values": "as above"}, {"step": "MoH2(EtCp)2* → MoH2(EtCp)2(g)", "rev-vdW-DF2": [4.77, 4.77, -33.8, -24.7, -18.4], "r²SCAN+rVV10": [5.22, 5.22, -38.6, -28.7, -21.8], "optB88-vdW": [4.59, 4.59, -31.9, -23.1, -17.0], "RPBE": [2.17, 2.17, -6.1, -1.9, 1.1], "log10_prefactor": 17.2}], "N2H4*": [{"step": "N2H4* → 2 NH2*", "rev-vdW-DF2": [-2.65, 0.28, 11.2, 11.6, 11.9], "r²SCAN+rVV10": [-2.78, 0.39, 10.0, 10.7, 11.1], "optB88-vdW": [-2.7, 0.24, 11.6, 12.0, 12.2], "RPBE": [-2.57, 0.27, 11.3, 11.7, 12.0], "bonds_at_the_saddle": "N–N 1.79 Å", "log10_prefactor": 14.1}, {"step": "N2H4* → NH2NH* + H*", "values": "as above"}, {"step": "N2H4* → N2H4(g)", "rev-vdW-DF2": [1.73, 1.73, -0.6, 2.5, 4.6], "r²SCAN+rVV10": [1.88, 1.88, -2.1, 1.2, 3.5], "optB88-vdW": [1.71, 1.71, -0.3, 2.6, 4.7], "RPBE": [0.91, 0.91, 8.2, 9.7, 10.7], "log10_prefactor": 17.7}], "(EtCp)*": [{"step": "(EtCp)* → cyclo[C(CHCH3)CHCHCHCH]* + H*", "values": "as above"}, {"step": "(EtCp)* → cyclo[C(CH2CH2)CHCHCHCH]* + H*", "rev-vdW-DF2": [-0.56, 0.66, 6.9, 7.8, 8.5], "r²SCAN+rVV10": [-0.67, 0.68, 6.7, 7.6, 8.3], "optB88-vdW": [-0.47, 0.73, 6.2, 7.2, 8.0], "RPBE": [-0.12, 0.99, 3.4, 4.9, 6.0], "bonds_at_the_saddle": "C–H 1.56 Å", "log10_prefactor": 13.6}]}, "the_precursor_alone": {"about": "One dose and purge of the precursor on the clean face at 400 °C, in rev-vdW-DF2's simulation.", "gases_given_off_less_taken_up_per_nm2": {"H2(g)": 13, "MoH2(EtCp)2(g)": -1.6}, "left_on_each_nm2": {"CCCHCHCCC*": 2.4, "C2*": 1.9, "C*": 0.47, "CCCHCHCC*": 0.097}, "one_of_its_routes": "MoH2(EtCp)2(g) → Mo(s) + 2 CCCHCHCCC* + 8 H2(g)", "steps": [{"step": "MoH2(EtCp)2(g) → MoH2(EtCp)2*", "values": "as above"}, {"step": "MoH2(EtCp)2* → MoH(EtCp)2* + H*, with no saddle by assumption", "values": "as above"}, {"step": "MoH(EtCp)2* → Mo(EtCp)2* + H*", "rev-vdW-DF2": [-0.23, 0.12, 12.3, 12.5, 12.7], "r²SCAN+rVV10": [-0.26, 0.16, 11.9, 12.2, 12.3], "optB88-vdW": [-0.21, 0.11, 12.5, 12.6, 12.7], "RPBE": [-0.17, 0.04, 13.0, 13.1, 13.1], "bonds_at_the_saddle": "Mo–H 2.50 Å", "log10_prefactor": 13.6}, {"step": "Mo(EtCp)2* → Mo(cyclo[C(CHCH3)CHCHCHCH])(EtCp)* + H*", "rev-vdW-DF2": [-0.56, 0.54, 8.2, 9.1, 9.7], "r²SCAN+rVV10": [-0.62, 0.57, 8.0, 8.8, 9.5], "optB88-vdW": [-0.51, 0.59, 7.7, 8.6, 9.3], "RPBE": [-0.56, 0.56, 8.0, 8.9, 9.5], "bonds_at_the_saddle": "C–H 1.57 Å", "log10_prefactor": 13.8}, {"step": "Mo(cyclo[C(CHCH3)CHCHCHCH])(EtCp)* → Mo(EtCp)* + cyclo[C(CHCH3)CHCHCHCH]*", "rev-vdW-DF2": [-0.08, 0.56, 7.5, 8.5, 9.3], "r²SCAN+rVV10": [-0.16, 0.6, 7.1, 8.2, 9.0], "optB88-vdW": [0.02, 0.51, 8.0, 9.0, 9.6], "RPBE": [0.46, 0.49, 8.3, 9.2, 9.8], "bonds_at_the_saddle": "Mo–C 3.19 Å", "log10_prefactor": 13.5}, {"step": "Mo(EtCp)* → Mo(cyclo[C(CHCH3)CHCHCHCH])* + H*", "rev-vdW-DF2": [-0.63, 0.27, 11.0, 11.3, 11.5], "r²SCAN+rVV10": [-0.76, 0.28, 10.9, 11.2, 11.5], "optB88-vdW": [-0.54, 0.33, 10.3, 10.7, 11.1], "RPBE": [-0.39, 0.36, 10.0, 10.5, 10.8], "bonds_at_the_saddle": "C–H 1.48 Å", "log10_prefactor": 13.7}, {"step": "Mo(cyclo[C(CHCH3)CHCHCHCH])* → Mo* + cyclo[C(CHCH3)CHCHCHCH]*", "rev-vdW-DF2": [-0.04, 0.18, 11.1, 11.5, 11.7], "r²SCAN+rVV10": [-0.01, 0.22, 10.6, 11.0, 11.4], "optB88-vdW": [-0.12, 0.12, 11.7, 12.0, 12.2], "RPBE": [-0.2, 0.11, 11.9, 12.1, 12.2], "bonds_at_the_saddle": "Mo–C 3.06 Å", "log10_prefactor": 13.0}, {"step": "cyclo[C(CHCH3)CHCHCHCH]* → cyclo[C(CHCH2)CHCHCHCH]* + H*", "times": "2", "values": "as above"}, {"step": "cyclo[C(CHCH2)CHCHCHCH]* → cyclo[C(CHCH)CHCHCHCH]* + H*", "times": "2", "values": "as above"}, {"step": "cyclo[C(CHCH)CHCHCHCH]* → cyclo[C(CHC)CHCHCHCH]* + H*", "times": "2", "values": "as above"}, {"step": "cyclo[C(CHC)CHCHCHCH]* → cyclo[C(CC)CHCHCHCH]* + H*", "times": "2", "values": "as above"}, {"step": "cyclo[C(CC)CHCHCHCH]* → CHCHCHCHCCC*", "times": "2", "values": "as above"}, {"step": "CHCHCHCHCCC* → CCHCHCHCCC* + H*", "times": "2", "values": "as above"}, {"step": "CCHCHCHCCC* → CCCHCHCCC* + H*", "times": "2", "values": "as above"}, {"step": "2 H* → H2*, with no saddle by assumption", "times": "8", "values": "as above"}, {"step": "H2* → H2(g)", "times": "8", "values": "as above"}, {"step": "Mo* → Mo(s)", "values": "as above"}]}, "by_thermodynamics": {"about": "Each reactant's most favourable overall reaction by itself or with the film, whatever its rate, among the calculated solids and this network's gases, by rev-vdW-DF2's free energy at 300 °C.", "MoH2(EtCp)2": {"reaction": "27 Mo(s) + MoH2(EtCp)2(g) → 14 Mo2C(s) + 10 H2(g)", "electronic energy, and free energy at 200, 300 and 400 °C with each gas at 1 bar, in eV": {"rev-vdW-DF2": [-7.38, -14.75, -15.79, -16.87], "r²SCAN+rVV10": [-5.66, -13.03, -14.07, -15.15], "optB88-vdW": [-6.74, -14.11, -15.15, -16.23], "RPBE": [-3.72, -11.09, -12.13, -13.21]}, "agreement": "The functionals agree on the sign at 300 °C, where they differ by up to 3.66 eV, or 26% of its mean size."}, "N2H4": {"reaction": "4 Mo(s) + N2H4(g) → 2 Mo2N(s) + 2 H2(g)", "electronic energy, and free energy at 200, 300 and 400 °C with each gas at 1 bar, in eV": {"rev-vdW-DF2": [-2.49, -3.43, -3.52, -3.62], "r²SCAN+rVV10": [-2.29, -3.23, -3.32, -3.42], "optB88-vdW": [-2.59, -3.53, -3.63, -3.73], "RPBE": [-1.28, -2.22, -2.32, -2.42]}, "agreement": "The functionals agree on the sign at 300 °C, where they differ by up to 1.31 eV, or 41% of its mean size."}}, "decomposition_in_the_gas": {"method": "Single points in Gaussian bases in our DFT code, on PBE0-D3(BJ) structures, for the single steps that a search with the learned potential OrbMol-v2 found likeliest. Saddles have transition-state theory's rates, and bonds that break without one a ceiling, from rejoining at every collision. The rates are for 10 Pa of the vapour in 100 Pa of N2, and are forward ones alone, so less is lost where the products rejoin. Surfaces, chains and routes of several steps aren't counted, and can be far faster. Against 5 measured rates of silanes' and aluminium alkyls' eliminations at high pressure, the rates were off by a mean factor of 18.1 in ωB97M-V, 19.8 in PBE0-D3(BJ) and 86.0 in r²SCAN-D4. As free-energy barriers, in ωB97M-V, 8 differences between them of over 0.2 eV (0.68 on average) were 29% off, and 100% had the right sign. So ωB97M-V missed our pass mark (tenfold, with differences under 50% off and 85% right in sign). No transition metal's rate was checked, nor the slowing at low pressure. These rates aren't in the simulation.", "MoH2(EtCp)2": {"fastest_at_400_°C": "MoH2(EtCp)2 → Mo(EtCp)2 + H2", "doubts": ["Some of these results are doubtful; see the notes after them."], "log10 of a ceiling on the calculated channels' forward rate per second at 200, 300 and 400 °C": {"ωB97M-V": [5.8, 6.7, 6.8], "PBE0-D3(BJ)": [5.5, 6.7, 6.8], "r²SCAN-D4": [5.2, 6.6, 6.8], "ωB97M(2)": [2.7, 5.3, 6.6]}, "notes_on_the_results": {"doubts": ["The fastest channel, MoH2(EtCp)2 → Mo(EtCp)2 + H2, needs a change of spin, so its real rate may be lower by many powers of ten."]}}, "N2H4": {"fastest_at_400_°C": "N2H4 → 2 NH2", "doubts": ["The total lacks N2H4 → NHNH + H2, which has no rate but may be faster."], "log10 of a ceiling on the calculated channels' forward rate per second at 200, 300 and 400 °C": {"ωB97M-V": [-16.7, -11.6, -8.0], "PBE0-D3(BJ)": [-16.1, -11.1, -7.6], "r²SCAN-D4": [-13.5, -9.0, -5.9], "ωB97M(2)": [-16.8, -11.7, -8.1], "CCSD(T)": [-15.6, -10.7, -7.3]}}}}, "simulated_growth": {"about": "Simulated every 25 °C. Growth is the metal's atoms a nm² in the last cycle, and counts from 0.15. It's unlimited, as in chemical vapour deposition, if it's over 30 or if a dose of the precursor by itself still deposits over a quarter as much after 200 to 1,900 s of it, on the shared steps, which lack any traps or routes that this cycle's add. That deposit may then still be changing, by tenfold or more. What one reactant deposits otherwise is named at about that share, and etching is a net loss of the metal. Such rates assume an endless supply of gas. Self-limited growth needn't be saturated, since the cycle may clear the residues that stop a reactant by itself. A window is where growth is self-limited, the metal's share of the deposit is within 9 at.% of the film's, the precursor doesn't go on depositing with its residues, and no foreign solid is named. One is named only if it's favoured at the end of every dose (in unlimited growth, of the precursor's), among the elements and the incomplete set of compounds, nearly all binary, that were calculated. The face also has to hold over one atom a nm² of each of its foreign elements, even if only in whole ligands, so a solid may be favoured within a window too. Of several, the one that gains most for each of its atoms is named, though another may be more stable. Wherever growth passed those tests as self-limited, up to five cycles were also run with the precursor's dose 100 times as long, and likewise with that of any co-reactant with Al or Zn. The precursor's part of a deposit is its metal, and that co-reactant's is all the rest. Unless that part was then under 4.5 atoms a nm², or under 7.5 times the usual growth, whole runs followed with the dose 10 and 100 times as long, and one that swings gives its mean. A rise from one length to the next is steep if each usual dose's length adds over 0.15 atoms a nm², and over a quarter of the usual growth. Growth doesn't count as self-limited where that part passes 45 atoms a nm² (80 for the precursor on a metal, with a co-reactant of Si or B, or with one of Al or Zn where the precursor alone deposits under 0.15) with or after a steep rise, even if it then levels off. Where the hundredfold dose gave under 45, but over 13.5 and over 22.5 times the usual growth, a dose 1,000 times as long was run too, which counts only if its own rise is steep. All those runs start from the clean face, which a longer dose can poison sooner, so a rise can be missed. The amounts are given up to 400 °C, and not for the further runs. All four functionals put every checked deposition from a halide, a carbonyl or RuO4 too far uphill, by about half of its enthalpy's mean size, so a lack of growth, or etching, may be false even where they agree.", "doubt": "As the precursor lands, a ligand already lets go of much of its hold on the metal, so its binding includes that, and its first barriers aren't those of the whole molecule. Whether a search finds such a form is partly chance, and can make similar precursors' binding differ by over 2 eV. The precursor's carbon has no sink in the model's main runs, so any that stays shuts the face, and limits the growth by assumption. A lack of deposition by the precursor alone, or a window's upper end, is therefore no sign that it's stable. In the other limit, if its carbon can also become graphite with no barrier, which may be too easy, the precursor alone first goes on depositing at 200 °C in rev-vdW-DF2. Only bare C atoms and chains become graphite, so any other fragments can jam the face, and delay that by over 100 K. Growth counts as self-limited at 400 to 650 °C in RPBE, though it's unlimited at a lower temperature. Only thresholds tell the two apart, so it may still rise in step with the dose. Near or below the simulated amounts of CN*, NH* and N*, DFT's layers rebuild the face or react, so their saturation is unsure, and a real face may go on reacting.", "rev-vdW-DF2": {"outcomes": {"50 to 225 °C": "no growth of Mo, with solid MoN favoured", "250 to 325 °C": "no growth of Mo, with solid C favoured", "350 to 375 °C": "no growth of Mo, with solid MoC favoured", "400 °C": "no growth of Mo, with solid C favoured", "425 °C": "self-limited growth, with solid C favoured", "450 to 650 °C": "self-limited growth, with solid MoC favoured"}, "°C": [100, 150, 200, 250, 300, 350, 400], "Mo in a cycle": [0, 0, 0, 0, 0, 0, 0.07], "Mo from the precursor alone, with no sink for its carbon": [0, 0, 0, 0, 0, 0, 0], "Mo from the precursor alone, if its residues can form solids, and its carbon graphite, with no barrier": [0, 0, 0.97, 1.9, 5.7, 57, 470], "C left in broken ligands by its first dose": [24, 24, 25, 25, 25, 24, 22], "at_400_°C_where_the_cycles_give_no_growth": {"left_on_each_nm2": {"N*": 9.2, "CN*": 5.5, "C2*": 1.2, "C*": 0.58}, "most_limiting_step": "HCN* → HCN(g), in the dose and purge of N2H4. Its barrier on the bare face is 3.36 eV. Made ten times faster both ways, it raises the growth a few cycles later from 0.07 to 0.14, the most of 38 tried that pile up no residue. Over the last 20 of 200 more cycles the mean growth is 0.14 with that haste, and 0.07 without."}}, "r²SCAN+rVV10": {"outcomes": {"50 to 225 °C": "no growth of Mo, with solid MoN favoured", "250 to 375 °C": "no growth of Mo, with solid C favoured", "400 °C": "no growth of Mo, with solid MoN favoured", "425 to 475 °C": "no growth of Mo, with solid MoC favoured", "500 to 650 °C": "self-limited growth, with solid MoC favoured"}, "°C": [100, 150, 200, 250, 300, 350, 400], "Mo in a cycle": [0, 0, 0, 0, 0, 0, 0], "Mo from the precursor alone, with no sink for its carbon": [0, 0, 0, 0, 0, 0, 0], "Mo from the precursor alone, if its residues can form solids, and its carbon graphite, with no barrier": [0, 0, 0, 1.8, 2.0, 6.0, 48], "C left in broken ligands by its first dose": [23, 24, 24, 25, 25, 24, 22], "at_400_°C_where_the_cycles_give_no_growth": {"left_on_each_nm2": {"N*": 11, "CN*": 7.1}, "most_limiting_step": "HCN* → HCN(g), in the dose and purge of N2H4. Its barrier on the bare face is 3.65 eV. Made ten times faster both ways, it raises the growth a few cycles later from 0.0013 to 0.0032, the most of 39 tried that pile up no residue. Over the last 20 of 200 more cycles the mean growth is 0.0032 with that haste, and 0.0013 without."}}, "optB88-vdW": {"outcomes": {"50 to 225 °C": "no growth of Mo, with solid MoN favoured", "250 to 400 °C": "no growth of Mo, with solid C favoured", "425 to 450 °C": "self-limited growth, with solid C favoured", "475 to 600 °C": "self-limited growth, with solid MoC favoured", "625 to 650 °C": "self-limited growth, with solid Mo2C favoured"}, "°C": [100, 150, 200, 250, 300, 350, 400], "Mo in a cycle": [0, 0, 0, 0, 0, 0.008, 0.12], "Mo from the precursor alone, with no sink for its carbon": [0, 0, 0, 0, 0, 0, 0], "Mo from the precursor alone, if its residues can form solids, and its carbon graphite, with no barrier": [0, 0, 0.41, 1.8, 3.1, 25, 210], "C left in broken ligands by its first dose": [24, 24, 25, 25, 25, 24, 22], "at_400_°C_where_the_cycles_give_no_growth": {"left_on_each_nm2": {"N*": 8.6, "CN*": 4.7, "C2*": 1.8, "C*": 0.88}, "most_limiting_step": "HCN* → HCN(g), in the dose and purge of N2H4. Its barrier on the bare face is 3.23 eV. Made ten times faster both ways, it raises the growth a few cycles later from 0.12 to 0.42, the most of 40 tried that pile up no residue. Over the last 20 of 200 more cycles the mean growth is 0.42 with that haste, and 0.12 without."}}, "RPBE": {"outcomes": {"50 °C": "no growth of Mo, with solid Mo2C favoured", "75 to 100 °C": "no growth of Mo, with solid MoN favoured", "125 °C": "unlimited growth, with solid MoN favoured", "150 °C": "no growth of Mo, with solid MoN favoured", "175 to 225 °C": "no growth of Mo, with solid Mo2C favoured", "250 to 350 °C": "no growth of Mo, with solid C favoured; the precursor by itself deposits more if its residues can form Mo2C", "375 °C": "no growth of Mo, with solid Mo2C favoured; the precursor by itself deposits more if its residues can form Mo2C", "400 to 650 °C": "self-limited growth, with solid Mo2C favoured; the precursor by itself deposits more if its residues can form Mo2C"}, "°C": [100, 150, 200, 250, 300, 350, 400], "Mo in a cycle": [0, 0.02, 0.0098, 0, 0, 0, 0.17], "Mo from the precursor alone, with no sink for its carbon": [0.14, 0.048, 0.032, 0, 0, 0, 0], "the same if its residues can form solids": [0.14, 0.021, 0, 7.5, 8.7, 92, 820], "Mo from the precursor alone, if its residues can form solids, and its carbon graphite, with no barrier": [0.024, 46, 110, 440, 5300, 45000, 87000], "still_changing_in_the_last_cycle": "125 to 150 and 400 °C", "earlier_cycles_that_did_grow_where_the_last_doesn't,_if_ten_or_more": {"150 °C": 39}, "C left in broken ligands by its first dose": [15, 13, 13, 13, 14, 14, 12], "at_100_°C_where_the_cycles_give_no_growth": {"left_on_each_nm2": {"N*": 11, "C2*": 1.9, "CCHCHCC*": 1.8, "Mo(cyclo[C(CHCH3)CHCHCHCH])(EtCp)*": 0.16}, "most_limiting_step": "Mo(cyclo[C(CHCH3)CHCHCHCH])(EtCp)* → Mo(EtCp)* + cyclo[C(CHCH3)CHCHCHCH]*, in the dose and purge of N2H4. Its barrier on the bare face is 0.49 eV. Made ten times faster both ways, it raises the growth a few cycles later from 0.00053 to 0.0047, the most of 13 tried that pile up no residue. Over the last 20 of 200 more cycles the mean growth is 0.16 with that haste, and 0.0098 without."}}, "rev-vdW-DF2, if every adsorbate crowds every other": {"50 to 100 °C": "no growth of Mo, with solid MoC favoured", "125 to 425 °C": "no growth of Mo, with solid C favoured", "450 to 500 °C": "no growth of Mo, with solid Mo2N favoured", "525 to 575 °C": "self-limited growth, with solid Mo2N favoured", "600 to 650 °C": "self-limited growth"}}, "one_simulated_cycle": {"about": "Cycle 28 of rev-vdW-DF2's simulation at 425 °C, on each nm². Only the largest amounts are given.", "doses": [{"dose": "MoH2(EtCp)2", "gases_given_off_less_taken_up": {"H2(g)": 1.5, "N2(g)": 1.1, "MoH2(EtCp)2(g)": -0.15, "HCN(g)": 0.074}, "left_after_its_purge": {"N*": 8.3, "C2*": 3.6, "CN*": 2.7, "C*": 1.1}}, {"dose": "N2H4", "gases_given_off_less_taken_up": {"H2(g)": 16, "N2H4(g)": -8.8, "N2(g)": 6.6, "HCN(g)": 2.1}, "left_after_its_purge": {"N*": 8.5, "CN*": 4.8, "C2*": 1.6, "C*": 0.88}}]}, "simulated_window_up_to_400_°C": {"rev-vdW-DF2": "none", "r²SCAN+rVV10": "none", "optB88-vdW": "none", "RPBE": "none", "agreement": "No functional has one.", "rev-vdW-DF2, if every adsorbate crowds every other": "none", "self-limited growth, without the window's other conditions": {"rev-vdW-DF2": "none", "r²SCAN+rVV10": "none", "optB88-vdW": "none", "RPBE": "400 °C"}}}